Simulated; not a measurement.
{"formula": "HfO2", "space_group": "Fm-3m", "property": "quasiparticle band gap", "method": {"name": "G₀W₀ from r²SCAN, without phonons or spin–orbit coupling, but for the values that name the coupling", "program": "dft", "known_error": "In our tests on 47 oxides of early transition metals, G₀W₀ from r²SCAN was nearly always too wide: by 0.3 eV on average against ten band gaps, and by 1.2 against 37 edges of absorption. With Ti, V or Cr that is probably partly because our basis is incomplete."}, "notes": ["For the gap with spin–orbit coupling, each band edge is moved as the coupling moves it in r²SCAN.", "Excitons absorb light below this gap: by some tens of meV in a covalent semiconductor, by up to several tenths of an eV in an oxide, and by 1 to 4 eV where molecular ions or separate groups, such as NO₂⁻ or VO₄³⁻, hold them.", "The DFT code gives the quasiparticle levels, and our own scripts extrapolate them in plane waves and k-points and interpolate them onto a denser mesh of k-points."], "structure": {"cell": {"a": 5.058}, "sites": [["Hf", "4a", 0, 0, 0], ["O", "8c", 0.25, 0.25, 0.25]], "relaxed_in": "r²SCAN", "starting_structure": "a calculated one from the Materials Project"}, "values": {"band_gap_eV": 5.8, "gap_type": "direct", "valence_top_at": "X", "conduction_bottom_at": "X", "least_direct_gap_eV": 5.8, "numerical_error_eV": 0.06, "quasiparticle_weight_at_valence_top": 0.79, "quasiparticle_weight_at_conduction_bottom": 0.83, "gap_between_the_same_states_in_r²SCAN_eV": 4.3, "gap_between_the_same_states_with_bare_exchange_eV": 14.3, "band_gap_with_spin_orbit_eV": 5.81, "least_direct_gap_with_spin_orbit_eV": 5.81}, "measured": ["Measured on HfO2 (phase not stated): band gap 5.8 eV (approximate).", "Measured on HfO2 (phase not stated): band gap 6.0 eV (gate oxide).", "Measured on HfO2 (phase not stated): band gap 5.9 eV.", "Measured on HfO2 (phase not stated): smallest direct gap 5.9 eV.", "Measured on HfO2 (monoclinic, P21/c): smallest direct gap 5.61 eV (powder, 300 K, diffuse reflectance)."], "ground_state": {"method": "r²SCAN", "program": "dft", "energy_above_hull_meV_per_atom": 81, "band_gap_eV": 4.3, "band_gap_with_spin_orbit_eV": 4.31, "magnetic_order": "none"}, "notes_on_the_results": {"notes": ["On 128 k-points, with the screening and the empty bands cut off at 100 eV, G₀W₀'s gap is an unconverged 5.32 eV. Extrapolating the mesh, from 64 and 128 points, changes that by +0.01 eV. Extrapolating the basis, by runs with harder PAW files and cutoffs of up to 600 eV on a coarser mesh, changes it by +0.48 eV. The numerical error is about ±0.06 eV, mostly from the basis.", "Spin–orbit coupling changes r²SCAN's gap by under 0.02 eV.", "The remaining notes are on the crystal's structure and ground state.", "The crystal lies 81 meV per atom above another structure of this formula, a measured one (COD 1528988) in space group P2_1/c."]}, "run_times": {"this_property": ["G₀W₀@r²SCAN quasiparticle energies with their ground state, 6 runs (3 atoms): from 7 s (16 k-points, 92 bands, 100 eV screening cutoff) to 23 s (16 k-points, 1,099 bands, 600 eV screening cutoff) on 4 vCPUs (AMD EPYC), summing to 70 s.", "r²SCAN single point with band energies (3 atoms, 7×7×7 k-mesh, bands at 5 k-points): 5 s on 4 vCPUs (AMD EPYC).", "r²SCAN+SOC single point with band energies (3 atoms, 7×7×7 k-mesh, with a search for the band edges over many further k-points): 8 s on 4 vCPUs (AMD EPYC).", "Together these used 5.5 vCPU-minutes."]}}